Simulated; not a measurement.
{"series": "Ions by the loss of Et from SiEtX3, in the gas", "what_changes": "the ligand X", "about": "These values are gathered from the members' own records, and the series may have further members that aren't given here. A pair of members is compared in the methods that have both. The methods disagree on it if two put it in opposite orders, each by more than any stated margin, and it's otherwise too close to tell if one is within that margin. Signs are counted likewise. A percentage is null where the mean size is within the margin. Agreement between methods doesn't show that they're right.", "quantities": [{"quantity": "the threshold at 0 K of dissociative attachment, with the electron on what is lost, in eV", "methods_and_checks": ["A threshold is the least energy that an electron has to bring for the parts at rest, with no barrier or resonance calculated, and a negative one means that the step gives out energy. Single points in PySCF, in a triple-zeta basis with diffuse functions (quadruple zeta for CCSD(T)), on ωB97X-D3(BJ) structures, with a shared spin–orbit shift and, unless the value is vertical, zero-point energy. A member may never have been made. Each ion has the lowest form that any start reached. Other isomers weren't searched for, and may lie lower. Thresholds of attachment aren't checked against measurements."], "members": [{"member": "e⁻ + SiH3Et → SiH3 + C2H5⁻ (X = H)", "ωB97M-V": 3.87, "PBE0-D3(BJ)": 3.81, "r²SCAN-D4": 3.67, "B2GP-PLYP-D3(BJ)": 3.85, "CCSD(T)": 3.79}, {"member": "e⁻ + SiMe3Et → SiMe3 + C2H5⁻ (X = Me)", "ωB97M-V": 4.08, "PBE0-D3(BJ)": 3.96, "r²SCAN-D4": 3.84, "B2GP-PLYP-D3(BJ)": 4.02, "CCSD(T)": 4.0}, {"member": "e⁻ + SiEtF3 → SiF3 + C2H5⁻ (X = F)", "ωB97M-V": 4.48, "PBE0-D3(BJ)": 4.39, "r²SCAN-D4": 4.27, "B2GP-PLYP-D3(BJ)": 4.43, "CCSD(T)": 4.42}, {"member": "e⁻ + SiEtCl3 → SiCl3 + C2H5⁻ (X = Cl)", "ωB97M-V": 4.17, "PBE0-D3(BJ)": 4.08, "r²SCAN-D4": 3.94, "B2GP-PLYP-D3(BJ)": 4.14, "CCSD(T)": 4.13}, {"member": "e⁻ + SiEt(NMe2)3 → Si(NMe2)3 + C2H5⁻ (X = NMe2, dimethylamido)", "ωB97M-V": 4.08, "PBE0-D3(BJ)": 3.94, "r²SCAN-D4": 3.78, "B2GP-PLYP-D3(BJ)": 4.01}, {"member": "e⁻ + SiEt(OMe)3 → Si(OMe)3 + C2H5⁻ (X = OMe, methoxo)", "ωB97M-V": 4.28, "PBE0-D3(BJ)": 4.17, "r²SCAN-D4": 4.02, "B2GP-PLYP-D3(BJ)": 4.22, "CCSD(T)": 4.22}], "agreement": {"margin": 0.05, "all methods": {"on_each_member's_sign": {"agree": 6, "disagree": 0}, "on_each_pair's_order": {"agree": 14, "disagree": 0, "too_close_to_tell": 1}}, "PBE0-D3(BJ) against ωB97M-V": {"on_each_member's_sign": {"agree": 6, "disagree": 0}, "on_each_pair's_order": {"agree": 14, "disagree": 0, "too_close_to_tell": 1}, "mean_difference": -0.102, "mean_absolute_difference_as_percent_of_the_mean_size": 2.4, "mean_absolute_difference_in_changes_between_members_as_percent_of_their_mean_size": 13.6}, "r²SCAN-D4 against ωB97M-V": {"on_each_member's_sign": {"agree": 6, "disagree": 0}, "on_each_pair's_order": {"agree": 14, "disagree": 0, "too_close_to_tell": 1}, "mean_difference": -0.24, "mean_absolute_difference_as_percent_of_the_mean_size": 5.8, "mean_absolute_difference_in_changes_between_members_as_percent_of_their_mean_size": 17.6}, "B2GP-PLYP-D3(BJ) against ωB97M-V": {"on_each_member's_sign": {"agree": 6, "disagree": 0}, "on_each_pair's_order": {"agree": 14, "disagree": 0, "too_close_to_tell": 1}, "mean_difference": -0.0483, "mean_absolute_difference_as_percent_of_the_mean_size": 1.2, "mean_absolute_difference_in_changes_between_members_as_percent_of_their_mean_size": 9.4}, "CCSD(T) against ωB97M-V": {"on_each_member's_sign": {"agree": 5, "disagree": 0}, "on_each_pair's_order": {"agree": 10, "disagree": 0}, "mean_difference": -0.064, "mean_absolute_difference_as_percent_of_the_mean_size": 1.5, "mean_absolute_difference_in_changes_between_members_as_percent_of_their_mean_size": 7.0}}}, {"quantity": "the threshold at 0 K of dissociative ionisation, in eV", "methods_and_checks": ["A threshold is the least energy that an electron has to bring for the parts at rest, with no barrier or resonance calculated, and a negative one means that the step gives out energy. Single points in PySCF, in a triple-zeta basis with diffuse functions (quadruple zeta for CCSD(T)), on ωB97X-D3(BJ) structures, with a shared spin–orbit shift and, unless the value is vertical, zero-point energy. A member may never have been made. Each ion has the lowest form that any start reached. Other isomers weren't searched for, and may lie lower. The check that follows covers only the members that are marked as within it. On 16 measured thresholds of dissociative ionisation (of halomethanes, three hydrides and three carbonyls), ωB97M-V is off by a mean of 0.25 eV (2.1%), which passes the limit of 3% that was set beforehand, as do its trends."], "members": [{"member": "e⁻ + SiH3Et → SiH3⁺ + C2H5 + 2 e⁻ (X = H)", "ωB97M-V": 11.6, "PBE0-D3(BJ)": 11.65, "r²SCAN-D4": 11.58, "B2GP-PLYP-D3(BJ)": 11.53, "CCSD(T)": 11.66}, {"member": "e⁻ + SiMe3Et → SiMe3⁺ + C2H5 + 2 e⁻ (X = Me)", "ωB97M-V": 9.88, "PBE0-D3(BJ)": 9.81, "r²SCAN-D4": 9.7, "B2GP-PLYP-D3(BJ)": 9.84, "CCSD(T)": 10.03}, {"member": "e⁻ + SiEtF3 → SiF3⁺ + C2H5 + 2 e⁻ (X = F)", "ωB97M-V": 13.24, "PBE0-D3(BJ)": 13.24, "r²SCAN-D4": 13.07, "B2GP-PLYP-D3(BJ)": 13.2, "CCSD(T)": 13.27}, {"member": "e⁻ + SiEtCl3 → SiCl3⁺ + C2H5 + 2 e⁻ (X = Cl)", "ωB97M-V": 11.68, "PBE0-D3(BJ)": 11.65, "r²SCAN-D4": 11.47, "B2GP-PLYP-D3(BJ)": 11.64, "CCSD(T)": 11.73}, {"member": "e⁻ + SiEt(NMe2)3 → Si(NMe2)3⁺ + C2H5 + 2 e⁻ (X = NMe2, dimethylamido)", "ωB97M-V": 8.62, "PBE0-D3(BJ)": 8.53, "r²SCAN-D4": 8.35, "B2GP-PLYP-D3(BJ)": 8.47}, {"member": "e⁻ + SiEt(OMe)3 → Si(OMe)3⁺ + C2H5 + 2 e⁻ (X = OMe, methoxo)", "ωB97M-V": 9.99, "PBE0-D3(BJ)": 9.95, "r²SCAN-D4": 9.8, "B2GP-PLYP-D3(BJ)": 9.86, "CCSD(T)": 10.02}], "agreement": {"margin": 0.05, "all methods": {"on_each_member's_sign": {"agree": 6, "disagree": 0}, "on_each_pair's_order": {"agree": 13, "disagree": 1, "too_close_to_tell": 1}}, "PBE0-D3(BJ) against ωB97M-V": {"on_each_member's_sign": {"agree": 6, "disagree": 0}, "on_each_pair's_order": {"agree": 14, "disagree": 0, "too_close_to_tell": 1}, "mean_difference": -0.03, "mean_absolute_difference_as_percent_of_the_mean_size": 0.4, "mean_absolute_difference_in_changes_between_members_as_percent_of_their_mean_size": 3.1}, "r²SCAN-D4 against ωB97M-V": {"on_each_member's_sign": {"agree": 6, "disagree": 0}, "on_each_pair's_order": {"agree": 14, "disagree": 1}, "mean_difference": -0.173, "mean_absolute_difference_as_percent_of_the_mean_size": 1.6, "mean_absolute_difference_in_changes_between_members_as_percent_of_their_mean_size": 4.6}, "B2GP-PLYP-D3(BJ) against ωB97M-V": {"on_each_member's_sign": {"agree": 6, "disagree": 0}, "on_each_pair's_order": {"agree": 14, "disagree": 0, "too_close_to_tell": 1}, "mean_difference": -0.0783, "mean_absolute_difference_as_percent_of_the_mean_size": 0.7, "mean_absolute_difference_in_changes_between_members_as_percent_of_their_mean_size": 2.8}, "CCSD(T) against ωB97M-V": {"on_each_member's_sign": {"agree": 5, "disagree": 0}, "on_each_pair's_order": {"agree": 9, "disagree": 0, "too_close_to_tell": 1}, "mean_difference": 0.064, "mean_absolute_difference_as_percent_of_the_mean_size": 0.6, "mean_absolute_difference_in_changes_between_members_as_percent_of_their_mean_size": 3.2}}}, {"quantity": "the threshold at 0 K of dissociative attachment, with the electron on what remains, in eV", "methods_and_checks": ["A threshold is the least energy that an electron has to bring for the parts at rest, with no barrier or resonance calculated, and a negative one means that the step gives out energy. Single points in PySCF, in a triple-zeta basis with diffuse functions (quadruple zeta for CCSD(T)), on ωB97X-D3(BJ) structures, with a shared spin–orbit shift and, unless the value is vertical, zero-point energy. A member may never have been made. Each ion has the lowest form that any start reached. Other isomers weren't searched for, and may lie lower. Thresholds of attachment aren't checked against measurements."], "members": [{"member": "e⁻ + SiH3Et → SiH3⁻ + C2H5 (X = H)", "ωB97M-V": 2.18, "PBE0-D3(BJ)": 2.11, "r²SCAN-D4": 1.96, "B2GP-PLYP-D3(BJ)": 2.27, "CCSD(T)": 2.19}, {"member": "e⁻ + SiMe3Et → SiMe3⁻ + C2H5 (X = Me)", "ωB97M-V": 2.91, "PBE0-D3(BJ)": 2.86, "r²SCAN-D4": 2.72, "B2GP-PLYP-D3(BJ)": 2.91, "CCSD(T)": 2.86}, {"member": "e⁻ + SiEtF3 → SiF3⁻ + C2H5 (X = F)", "ωB97M-V": 1.69, "PBE0-D3(BJ)": 1.71, "r²SCAN-D4": 1.67, "B2GP-PLYP-D3(BJ)": 1.78, "CCSD(T)": 1.81}, {"member": "e⁻ + SiEtCl3 → SiCl3⁻ + C2H5 (X = Cl)", "ωB97M-V": 0.9, "PBE0-D3(BJ)": 0.9, "r²SCAN-D4": 0.81, "B2GP-PLYP-D3(BJ)": 0.96, "CCSD(T)": 0.99}, {"member": "e⁻ + SiEt(NMe2)3 → Si(NMe2)3⁻ + C2H5 (X = NMe2, dimethylamido)", "ωB97M-V": 2.71, "PBE0-D3(BJ)": 2.65, "r²SCAN-D4": 2.47, "B2GP-PLYP-D3(BJ)": 2.74}, {"member": "e⁻ + SiEt(OMe)3 → Si(OMe)3⁻ + C2H5 (X = OMe, methoxo)", "ωB97M-V": 2.5, "PBE0-D3(BJ)": 2.48, "r²SCAN-D4": 2.36, "B2GP-PLYP-D3(BJ)": 2.59, "CCSD(T)": 2.56}], "agreement": {"margin": 0.05, "all methods": {"on_each_member's_sign": {"agree": 6, "disagree": 0}, "on_each_pair's_order": {"agree": 15, "disagree": 0}}, "PBE0-D3(BJ) against ωB97M-V": {"on_each_member's_sign": {"agree": 6, "disagree": 0}, "on_each_pair's_order": {"agree": 15, "disagree": 0}, "mean_difference": -0.03, "mean_absolute_difference_as_percent_of_the_mean_size": 1.7, "mean_absolute_difference_in_changes_between_members_as_percent_of_their_mean_size": 4.9}, "r²SCAN-D4 against ωB97M-V": {"on_each_member's_sign": {"agree": 6, "disagree": 0}, "on_each_pair's_order": {"agree": 15, "disagree": 0}, "mean_difference": -0.15, "mean_absolute_difference_as_percent_of_the_mean_size": 7.0, "mean_absolute_difference_in_changes_between_members_as_percent_of_their_mean_size": 11.5}, "B2GP-PLYP-D3(BJ) against ωB97M-V": {"on_each_member's_sign": {"agree": 6, "disagree": 0}, "on_each_pair's_order": {"agree": 15, "disagree": 0}, "mean_difference": 0.06, "mean_absolute_difference_as_percent_of_the_mean_size": 2.8, "mean_absolute_difference_in_changes_between_members_as_percent_of_their_mean_size": 4.9}, "CCSD(T) against ωB97M-V": {"on_each_member's_sign": {"agree": 5, "disagree": 0}, "on_each_pair's_order": {"agree": 10, "disagree": 0}, "mean_difference": 0.046, "mean_absolute_difference_as_percent_of_the_mean_size": 3.2, "mean_absolute_difference_in_changes_between_members_as_percent_of_their_mean_size": 8.7}}}]}